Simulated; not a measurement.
{"formula": "Ag3PdF8", "space_group": "C222", "property": "magnetic ground state among collinear orders", "method": {"name": "r²SCAN", "program": "dft", "known_error": "On oxides and halides that come out as metals without a U in our tests, it told rightly whether a magnet has a net moment or is an antiferromagnet in 25 of 44, and gave moments to 32 of 38 that have no magnetic order. Its competing phases and elements may have used any of our builds. Put on one zero, their energies agreed within 0.13 meV per atom in nine of ten, but about one magnetic run in fifty ended in another state."}, "notes": ["The moments are spins alone, and a site's is that within a sphere whose radius is about 0.4 of its atom's shortest bond.", "A label such as Ag1 counts that element's sites, in the structure's order.", "Without a U, r²SCAN can turn an insulating oxide or halide with moments into a metal.", "r²SCAN can give a metal moments that are too large, or that the real one lacks, and can choose the wrong order."], "caution": "Some of these results are doubtful; see the notes after them.", "structure": {"cell": {"a": 5.573, "b": 10.806, "c": 6.856}, "sites": [["Ag", "2a", 0, 0, 0], ["Ag", "4k", 0.25, 0.25, 0.7568], ["Pd", "2d", 0, 0, 0.5], ["F", "4g", 0, 0.1956, 0], ["F", "4h", 0, 0.1795, 0.5], ["F", "8l", 0.2352, 0.0055, 0.7044]], "relaxed_in": "r²SCAN", "starting_structure": "a calculated one from the Alexandria database"}, "values": {"magnetic_order": "ferromagnetic", "kind_of_order_is_decided_in_this_method": false, "net_moment_μB_per_formula_unit": 0.98, "magnetisation_T": 0.056, "site_moments_μB": {"Ag1": 0.34, "Ag2": 0.14, "F1": 0.12}, "spin_polarisation_at_fermi_level_percent": -85, "list_of_orders": [{"order": "parallel spins", "energy_meV_per_magnetic_atom": 0}, {"order": "spins opposed in none of the Ag1–Ag1 pairs at 5.57 Å, half at 6.08 Å and all at 6.86 Å", "energy_meV_per_magnetic_atom": 4.1}, {"order": "spins opposed in none of the Ag1–Ag1 pairs at 5.57 Å, none at 6.08 Å and all at 6.86 Å", "energy_meV_per_magnetic_atom": 6.4}, {"order": "spins opposed in none of the Ag1–Ag1 pairs at 5.57 Å, all at 6.08 Å and none at 6.86 Å", "energy_meV_per_magnetic_atom": 9.8}, {"order": "spins opposed in all of the Ag1–Ag1 pairs at 5.57 Å, half at 6.08 Å and all at 6.86 Å", "energy_meV_per_magnetic_atom": 11.2}]}, "ground_state": {"method": "r²SCAN", "program": "dft", "energy_above_hull_meV_per_atom": 83}, "notes_on_the_results": {"notes": ["By their coarse meshes of k-points, the list's energies can be several meV off.", "The polarisation is averaged over about 0.1 eV, and is negative since it favours the minority spin.", "In a separate calculation of its elastic constants at 0 K, a strain lowered the structure's energy, so it came out mechanically unstable. These values are for it undistorted.", "The crystal lies 83 meV per atom above another structure of this formula, one built by analogy with a form of CeAg₃F₈, in space group R-3m.", "The magnetic order is undecided, since the lowest states are too close to rank with confidence. One of them has opposed spins and no net moment, and the values are for another.", "This is the lowest state found from 11 collinear starts. The list's distances and energies, per magnetic atom, are from rougher runs with fewer k-points, on the structure relaxed from parallel spins. With the full k-points, and relaxed only where that promised a gain, the best other state (spins opposed in none of the pairs at 5.57 Å, none at 6.08 Å and all at 6.86 Å) lies 2.7 meV per magnetic atom higher. The list leaves out further states, from +14.1 up. The atoms that count as magnetic here are 1/3 of the Ag.", "The majority spin has a gap of 0.69 eV, with the Fermi level within 0.05 eV of its lower edge."]}}